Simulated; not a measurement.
{"formula": "U3Ni3Sn4", "space_group": "I-43d", "property": "Bader charges", "method": {"name": "r²SCAN, with Bader's analysis of the density", "program": "our DFT code", "known_error": "In our tests on over 100 crystals, our DFT code's and VASP's mean charges of an element differed by 0.01 e in the median, and by about 0.3 e at most, in perchlorates, where our DFT code's match a calculation with all the electrons."}, "notes": ["A Bader charge is not an oxidation state: in a salt it's usually smaller, and in an alloy it also counts how the atoms share the space.", "Our own script averages the atoms' charges, and gives any maximum of the density on a bond between two like atoms of a non-metal or metalloid to those atoms.", "Electrons between the atoms, as in an electride, count as an atom's unless the density has a maximum there.", "The values leave out spin–orbit coupling.", "The remaining notes are on the crystal's structure and ground state.", "A partly filled 5f shell has several states in r²SCAN, and a calculation can end in one that is up to 0.1 eV per atom above the lowest, with another gap and another ranking of the magnetic orders. In our tests, r²SCAN's volumes for metals with moments on uranium ran from 4% too small to 7% too large.", "DFT can miss strong correlation in the 5f bands of uranium, so the real states at the Fermi level may be quite different.", "r²SCAN can give a metal moments that are too large, or that the real one lacks, and can choose the wrong order."], "caution": "The crystal's structure or ground state is in some doubt; see the notes after the results.", "values": {"mean_charges_e": {"U": 1.35, "Ni": -0.85, "Sn": -0.38}, "mean_basin_volumes_Å3": {"U": 22.0, "Ni": 16.0, "Sn": 24.1}}, "structure": {"cell": {"a": 9.439}, "sites": [["U", "12a", 0.375, 0, 0.25], ["Ni", "12b", 0.875, 0, 0.25], ["Sn", "16c", 0.08, 0.08, 0.08]], "relaxed_in": "r²SCAN", "starting_structure": "a measured one from the Crystallography Open Database"}, "ground_state": {"method": "r²SCAN", "program": "our DFT code", "energy_above_hull_meV_per_atom": 0, "magnetic_order": "antiferromagnetic"}, "notes_on_the_results": {"notes": ["The remaining notes are on the crystal's structure and ground state.", "The ground state's moments on uranium are the spins alone, without the orbital moments that spin–orbit coupling brings. The real moments on uranium, and their order, may be quite different, and in many such metals they vanish.", "In its magnetic order, a distortion strains the crystal by up to 0.4% and shifts atoms by up to 0.01 Å, which is averaged out in the structure that is given."]}, "run_times": {"this_property": ["Our DFT code, r²SCAN single point with Bader charges (20 atoms, 6×6×6 k-mesh, spin-polarised): 10 min on 16 vCPUs (AMD EPYC)."]}}